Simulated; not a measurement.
{"formula": "La3NiIr", "space_group": "C2/m", "property": "electric field gradients and quadrupole couplings", "method": {"name": "r²SCAN", "program": "our DFT code", "known_error": "These runs use's own PAW data, which differ from the ground state's."}, "notes": ["The gradients are for atoms at rest. Vzz is the tensor's principal value of largest size. A coupling is the size of eQVzz/h, for the isotope's tabulated quadrupole moment Q (Stone, IAEA, INDC(NDS)-0833, 2021). A site's number counts its element's sites in the structure's order.", "Spin–orbit coupling is left out, which can move the gradients at and beside Ir. In our tests it moved some heavy elements' by next to nothing, and Bi's in Bi₂Se₃ by over half.", "At La1, La2, La3 and Ni, a coarser mesh of k-points may change the gradient by up to a quarter, or by 0.04 × 10²¹ V/m² where it is small."], "caution": "Some of these results are doubtful; see the notes after them.", "structure": {"cell": {"a": 14.397, "b": 4.308, "c": 9.794, "beta": 105.37}, "sites": [["La", "4i", 0.0428, 0, 0.3007], ["La", "4i", 0.3171, 0, 0.3757], ["La", "4i", 0.358, 0, 0.9995], ["Ni", "4i", 0.3219, 0, 0.6885], ["Ir", "4i", 0.1635, 0, 0.8103]], "relaxed_in": "r²SCAN", "starting_structure": "a calculated one from the Alexandria database"}, "values": {"sites": {"La1": {"Vzz_1e21_V_per_m2": 6.98, "asymmetry": 0.39, "isotope": "139La", "quadrupole_coupling_size_MHz": 34.8, "highest_NQR_line_MHz": 7.34}, "La2": {"Vzz_1e21_V_per_m2": 7.57, "asymmetry": 0.21, "isotope": "139La", "quadrupole_coupling_size_MHz": 37.7, "highest_NQR_line_MHz": 8.05}, "La3": {"Vzz_1e21_V_per_m2": 7.63, "asymmetry": 0.08, "isotope": "139La", "quadrupole_coupling_size_MHz": 38.0, "highest_NQR_line_MHz": 8.14}, "Ni": {"Vzz_1e21_V_per_m2": -4.72, "asymmetry": 0.93, "isotope": "61Ni", "quadrupole_coupling_size_MHz": 18.5, "highest_NQR_line_MHz": 10.5}, "Ir": {"Vzz_1e21_V_per_m2": -17.9, "asymmetry": 0.48, "Vzz_axis": "towards a neighbouring Ni", "isotope": "191Ir", "quadrupole_coupling_size_MHz": 353, "highest_NQR_line_MHz": 183}}}, "ground_state": {"method": "r²SCAN", "program": "our DFT code", "energy_above_hull_meV_per_atom": 49, "magnetic_order": "none"}, "notes_on_the_results": {"notes": ["By Löwdin's projections in our DFT code, Ir's d orbitals hold 8.11 electrons, and dxy + dx²−y² − (dxz + dyz)/2 − dz² is +0.01, with z along the axis of Vzz. These counts move charge from anions to cations, so they compare only between sites with like neighbours, and to about 0.03 electron. A positive imbalance makes Vzz more positive, but uneven p orbitals, which aren't counted, often outweigh it.", "The gradient at Ir is less sure than the known error says.", "The gradient at Ni is less sure than the known error says. In our repeats of gradients over 0.3 × 10²¹ V/m² that passed our other checks, our DFT code's and VASP's sizes differed by over a quarter at 17 of 48 sites of Ni, against 4% of the sites of most other elements.", "Where the asymmetry is near 1, Vzz's sign and axis say little."]}, "run_times": {"this_property": ["Our DFT code, r²SCAN single point with electric field gradients (10 atoms, 1,620 k-points): 2.7 min on 16 vCPUs (Intel Xeon).", "Our DFT code, r²SCAN single point with electric field gradients on a coarser k-mesh as a check (10 atoms, 768 k-points): 2.5 min on 4 vCPUs (Intel Xeon).", "Our DFT code, r²SCAN single point (10 atoms, 375 k-points): 31 s on 16 vCPUs (AMD EPYC).", "Together these used 62 vCPU-minutes."]}}